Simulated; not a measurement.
{"material": "amorphous Zn₅₄Ge₃₀W₁₆ oxide", "nominal_atomic_percent": {"Ge": 11.45, "O": 61.83, "W": 6.11, "Zn": 20.61}, "how_its_cells_were_made": "The learned potential PET-MAD-S 1.6 cooled 6 melts of about 99 atoms (starting temperature 3000 to 3600 K) at 66 to 79 K/ps, with its pressure corrected to DFT's, to 45% of their starting temperature, and then to 300 K in a few ps. VASP, in r²SCAN+rVV10 without spin, then relaxed each glass's atoms and volume at 0 K. Springs kept the hot anions from pairing. So fast a quench leaves more disorder than a real glass has, and the composition may really crystallise or unmix.", "cell": "Number 2 of 6. One cell's values scatter about the glass's.", "atoms_in_the_cell": {"Ge": 11, "O": 60, "W": 6, "Zn": 20}, "structure": {"method": "A learned potential's quench, last relaxed in r²SCAN+rVV10 by our DFT code.", "cubic_cell_side_angstrom": 10.883, "positions_angstrom": {"Ge": [[5.15, 8.61, 2.82], [7.42, 1.34, 5.04], [9.23, 6.8, 4.43], [3.6, 10.11, 9.76], [4.64, 2.97, 8.62], [1.38, 7.52, 4.89], [8.59, 5.27, 1.66], [5.32, 4.0, 2.39], [9.2, 1.41, 10.29], [8.2, 2.15, 2.0], [2.59, 3.19, 3.67]], "O": [[3.56, 10.07, 7.98], [6.75, 1.09, 1.91], [8.36, 10.69, 10.83], [1.13, 8.18, 6.48], [4.02, 7.63, 1.99], [4.18, 10.09, 3.07], [0.21, 3.71, 9.31], [10.17, 5.18, 0.97], [2.57, 8.68, 9.9], [7.36, 8.33, 10.24], [6.01, 8.14, 4.26], [1.77, 0.09, 1.88], [8.48, 9.86, 2.69], [8.11, 5.82, 5.32], [1.55, 2.91, 0.49], [6.28, 0.13, 4.58], [5.65, 2.93, 3.76], [2.83, 6.65, 4.58], [3.27, 1.6, 3.36], [9.72, 1.48, 1.35], [8.04, 2.63, 0.09], [4.28, 2.32, 7.02], [3.34, 6.54, 7.6], [0.08, 6.5, 4.3], [0.98, 3.3, 3.04], [5.89, 5.63, 2.6], [8.81, 1.42, 8.62], [6.98, 2.37, 6.35], [3.17, 3.4, 9.44], [4.68, 6.39, 10.48], [2.68, 0.75, 10.04], [0.1, 6.62, 9.39], [8.6, 0.17, 5.78], [10.6, 2.59, 5.79], [7.54, 5.62, 0.31], [4.9, 10.32, 10.85], [5.52, 5.15, 5.85], [6.5, 7.13, 7.78], [8.68, 1.73, 3.85], [0.14, 10.83, 6.55], [5.81, 4.34, 8.62], [1.64, 8.85, 3.69], [8.58, 6.67, 2.78], [2.61, 0.03, 5.27], [9.69, 8.35, 0.77], [3.53, 4.33, 2.67], [5.43, 3.28, 0.82], [1.73, 6.32, 1.19], [6.48, 8.58, 1.61], [0.09, 1.15, 10.02], [0.5, 5.16, 6.95], [8.06, 3.84, 2.53], [9.13, 8.45, 5.05], [8.73, 5.09, 8.2], [0.46, 0.53, 3.9], [9.1, 8.43, 7.98], [2.77, 3.81, 5.3], [6.73, 10.06, 7.94], [1.64, 2.02, 7.81], [5.65, 1.72, 9.29]], "W": [[2.36, 10.54, 3.52], [1.61, 2.15, 9.69], [8.22, 9.28, 1.05], [10.28, 0.95, 5.31], [7.41, 8.52, 8.47], [10.49, 5.17, 8.49]], "Zn": [[5.7, 1.21, 0.27], [4.82, 6.13, 8.66], [0.05, 6.95, 0.45], [5.22, 1.03, 3.19], [7.54, 9.44, 4.47], [0.65, 1.66, 1.87], [7.16, 5.25, 7.03], [5.26, 3.24, 5.65], [1.02, 4.5, 1.42], [6.02, 6.74, 0.81], [3.11, 7.24, 0.14], [2.61, 8.27, 7.86], [6.36, 6.16, 4.41], [3.05, 0.77, 6.98], [6.77, 4.02, 10.36], [3.62, 5.61, 6.01], [7.06, 1.18, 8.03], [2.95, 6.23, 2.71], [1.33, 3.43, 6.53], [10.26, 9.02, 6.6]]}}, "density": {"method": "The volume that VASP's r²SCAN+rVV10 gave after the learned potential's quench.", "known_error": "It was 4% from the measured density (root mean square) in 45 oxide glasses and dense films.", "g_per_cm3": 5.37}, "thermal_conductivity": {"method": "Calculated by the harmonic theory of Allen and Feldman, in r²SCAN+rVV10 without spin, by our plane-wave PAW DFT code. That relaxed the cell's atoms again at its volume, to 0.003 eV/Å, and found its force constants by perturbation theory, at 500 eV and Γ. They were interpolated to 4×4×4 wavevectors, with the long-ranged forces of the Born charges. A mode's diffusivity sums its couplings to the others by the heat flux, and we gave that sum's delta function a Gaussian's standard deviation of 1 meV, which is four spacings of the lower half of the modes. The modes have Bose–Einstein statistics, and the structure is frozen at every temperature. Anharmonicity, the long free paths of sound waves, any electrons' heat and a film's interfaces are left out.", "known_error": "It usually reads low, and it failed its check on films. For about 55 bulk oxide glasses at room temperature, it gave a median 0.8 of the measured value, and 0.65 to 1.1 for eight in ten. About a quarter of those were measured as diffusivities, which we multiplied by our own heat capacities. For 19 oxide and nitride films the median was 0.8 too, but that range was 0.5 to 1.6, and it predicted the changes between one laboratory's films no better than assuming none. In–Zn and In–Ga–Zn oxides read 0.45 to 0.75, and no oxide of Hf or Zr could be checked. Other temperatures are nearly unchecked, and the cold values can be much lower still, as Si₃N₄'s was at 100 K.", "at_300_k_w_per_m_k": 0.58, "along_x_y_and_z_at_300_k_w_per_m_k": [0.608, 0.573, 0.56], "by_temperature_w_per_m_k": {"100 K": 0.361, "150 K": 0.454, "200 K": 0.512, "250 K": 0.552, "300 K": 0.58, "400 K": 0.617, "500 K": 0.638, "600 K": 0.651}}, "dielectric_response": {"method": "Perturbation theory in r²SCAN+rVV10 by our DFT code, on a shifted 2×2×2 mesh, with the ions' part from the harmonic modes at Γ. One soft mode can dominate that part in a cell.", "known_error": "These weren't themselves checked against measurements. In 356 oxide cells both constants were a median 2% above those of a method in VASP, whose static constant erred by about 25% against measured oxides. That one was 1.6 to 1.8 times too high for five of nine films with much La or Zr, and only 0.4 to 0.6 of the four highest measured constants, those of Nb₂O₅, SrTa₂O₆, LaLuO₃ and a bismuth borate.", "electronic_dielectric_constant": 3.58, "static_dielectric_constant": 10.3, "mean_born_charges_e": {"Ge": 3.45, "O": -1.89, "W": 5.14, "Zn": 2.22}}, "run_times": ["r²SCAN+rVV10 relaxation, perturbation theory with a field and Allen–Feldman sums in our DFT code (97 atoms): 635 s on 16 vCPUs (AMD EPYC)."]}